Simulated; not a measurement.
{"formula": "Fr2TlVF6", "space_group": "R-3m", "property": "electric field gradients and quadrupole couplings", "method": {"name": "r²SCAN+U (U = 1 eV on V)", "program": "dft", "known_error": "In our tests on 74 crystals, none a known magnet or with a U, 83 quadrupole couplings lay typically 10% from the measured ones, but small ones can be far off, and in four salts with nearly degenerate d orbitals Fe's Mössbauer splittings were mostly 1.6 to 3 times too large."}, "notes": ["The gradients are for atoms at rest. Vzz is the tensor's principal value of largest size. A coupling is the size of eQVzz/h, for the isotope's tabulated quadrupole moment Q (Stone, IAEA, INDC(NDS)-0833, 2021).", "Spin–orbit coupling is left out, which can move the gradients at and beside Tl. In our tests it moved some heavy elements' by next to nothing, and Bi's in Bi₂Se₃ by over half.", "We haven't compared a gradient at Fr and Tl with measurement, so the known error doesn't cover it.", "The gradients are those of the magnetic state, whose order, uneven filling of the orbitals or slight distortion can give a site a gradient or an asymmetry that the structure's symmetry forbids. Where it makes a site's atoms differ, the largest is given. An NQR line leaves out the hyperfine field of that order, which would split it.", "The remaining notes are on the crystal's structure and ground state.", "Nearly all the compounds of Fr from which the hull is built are copies of like elements' compounds, so a missing competing phase is likelier than usual.", "In our tests on five chlorides and bromides, the gap in r²SCAN with a U was up to 1.5 eV too narrow. We have tested no fluoride, whose gap may be several eV too narrow.", "r²SCAN+U can choose the wrong magnetic order, or give one to a crystal that really has none.", "With a U, an order of the d orbitals can distort a crystal far more than it really does."], "caution": "The crystal's structure or ground state is in some doubt; see the notes after the results.", "structure": {"cell": {"a": 6.571, "c": 16.182}, "sites": [["Fr", "6c", 0, 0, 0.2492], ["Tl", "3a", 0, 0, 0], ["V", "3b", 0, 0, 0.5], ["F", "18h", 0.14, 0.86, 0.5698]], "relaxed_in": "r²SCAN+U (U = 1 eV on V)", "starting_structure": "a guess, made by putting other elements into another crystal's structure, with its cell estimated from like compounds, by learned potentials and a fit to DFT's volumes"}, "values": {"sites": {"Fr": {"Vzz_1e21_V_per_m2": 1.5, "asymmetry": 0.0}, "Tl": {"Vzz_1e21_V_per_m2": -0.25, "asymmetry": 0.0}, "V": {"Vzz_1e21_V_per_m2": 8.43, "asymmetry": 0.0, "isotope": "51V", "quadrupole_coupling_size_MHz": 10.6, "highest_NQR_line_MHz": 2.27}, "F": {"Vzz_1e21_V_per_m2": 6.11, "asymmetry": 0.31, "Vzz_axis": "towards a neighbouring V"}}}, "ground_state": {"method": "r²SCAN+U", "program": "dft", "energy_above_hull_meV_per_atom": 0, "magnetic_order": "ferromagnetic", "kind_of_order_is_decided_in_this_method": false}, "notes_on_the_results": {"notes": ["By Löwdin's projections, F's p orbital along the axis of Vzz holds 1.82 electrons, and the two across it 1.94 each on average. These counts move charge from anions to cations, so they compare only between sites with like neighbours, and to about 0.03 electron. In our tests an imbalance of under 0.2 electron followed the gradient poorly.", "The remaining notes are on the crystal's structure and ground state.", "The crystal's structure is within 0.1 Å of space group Fm-3m.", "The crystal's relaxation began in space group Fm-3m with 10 atoms in the primitive cell, and didn't keep that symmetry.", "The magnetic order is undecided, since the lowest states are too close to rank with confidence.", "The electrons with a U may settle in several states, and this is the lowest that a search found in this cell."]}, "run_times": {"this_property": ["r²SCAN+U single point with electric field gradients (10 atoms, 6×6×6 k-mesh, spin-polarised): 26 s on 4 vCPUs (AMD EPYC).", "r²SCAN+U single point (10 atoms, 6×6×6 k-mesh, spin-polarised): 27 s on 4 vCPUs (AMD EPYC).", "Together these used 3.5 vCPU-minutes."]}}